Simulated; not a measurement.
{"series": "HfO2 with 2 X on cation sites and 2 anion vacancies, in a cell of 32 formula units, as a (111) film at +2% strain", "what_changes": "the element X", "about": "These values are gathered from the members' own records, and the series may have further members that aren't given here. A pair of members is compared in the methods that have both. The methods disagree on it if two put it in opposite orders, each by more than any stated margin, and it's otherwise too close to tell if one is within that margin. Signs are counted likewise. A percentage is null where the mean size is within the margin. Agreement between methods doesn't show that they're right.", "quantities": [{"quantity": "the monoclinic (P2₁/c) phase's energy over that of the polar phase in the film's named orientation, in meV per formula unit"}, {"quantity": "the tetragonal (P4₂/nmc) phase's energy over that of the polar phase in the film's named orientation, in meV per formula unit"}, {"quantity": "the best-oriented polar phase's energy over that of the polar phase in the film's named orientation, in meV per formula unit"}, {"quantity": "the polar phase's gap, in eV", "methods_and_checks": ["DFT, from structures that the learned potential PET-MAD proposed. Each semilocal functional has its own relaxations, and any other method is a single point on those of r²SCAN+rVV10. A film is a bulk cell, strained from its own composition's stress-free polar phase. The gap counts a defect's level. The nearest checks against measurements follow. The HSE06 gap, against a film of Hf0.5Zr0.5O2: 6% too high on 1 value (mark 10%). This met our marks."], "agreement": {"margin": 0.03, "all methods": {"on_each_pair's_order": {"agree": 3, "disagree": 0, "too_close_to_tell": 3}}}}, {"quantity": "the barrier to uniform reversal by the tetragonal structure, in meV per formula unit"}, {"quantity": "the barrier to uniform reversal across the cation planes, in meV per formula unit"}, {"quantity": "the barrier on the lowest free path found, in meV per formula unit"}, {"quantity": "the polarisation that reverses by the tetragonal structure, in μC/cm²", "methods_and_checks": ["DFT, from structures that the learned potential PET-MAD proposed. Each semilocal functional has its own relaxations, and any other method is a single point on those of r²SCAN+rVV10. A film is a bulk cell, strained from its own composition's stress-free polar phase. The nearest checks against measurements follow, for r²SCAN+rVV10. The polarisation by the tetragonal route, against spontaneous ones inferred from Y-doped HfO2 films: 12% off on 3 values (mark 20%). This met our marks. That polarisation, against √3 times the remanent one of (111) HfO2 films with Ce, Y or Zr: 2.1 times as large on 5 values (mark 20%); the changes are 46% off; 2 of 2 go the right way. This missed our marks. A remanent value counts only the part of a film that is polar and switches."], "agreement": {"margin": 0.3, "all methods": {"on_each_pair's_order": {"disagree": 0}}}}, {"quantity": "the polarisation that reverses across the cation planes, in μC/cm²", "methods_and_checks": ["DFT, from structures that the learned potential PET-MAD proposed. Each semilocal functional has its own relaxations, and any other method is a single point on those of r²SCAN+rVV10. A film is a bulk cell, strained from its own composition's stress-free polar phase. The nearest checks against measurements follow, for r²SCAN+rVV10. The polarisation by the tetragonal route, against spontaneous ones inferred from Y-doped HfO2 films: 12% off on 3 values (mark 20%). This met our marks. That polarisation, against √3 times the remanent one of (111) HfO2 films with Ce, Y or Zr: 2.1 times as large on 5 values (mark 20%); the changes are 46% off; 2 of 2 go the right way. This missed our marks. A remanent value counts only the part of a film that is polar and switches."]}]}